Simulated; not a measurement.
{"formula": "Fe0.75Co0.25Si", "space_group": "P2_13", "property": "random alloy", "of": {"alloy": "Fe1-xCoxSi", "x": 0.25}, "method": {"name": "r²SCAN on a special quasirandom cell of 64 atoms, at 0 K and without the entropy of mixing", "program": "The DFT code, and icet 4.0 for the arrangement", "known_error": "We have no test on such alloys, and in our tests on eight alloys of two metals, the mixing energy missed the measured or fitted one by 17 meV per atom on average, and by 48 in Cu–Au."}, "notes": ["The cell's spins were started in the antiferromagnetic order that was found for FeSi. No other start was tried, so a lower state may exist, and a real alloy's spins may be disordered. The mixing energy is taken from each end member's own lowest state, which for CoSi has no moments.", "In our tests on metals, r²SCAN made strong magnets' moments 14% too large on average, and gave moments to many that have no magnetic order, which can also shift a mixing energy.", "The distances are means over each shared site's 13 nearest atoms.", "The formation energy is relative to ferromagnetic bcc Fe, ferromagnetic fcc Co (lower in r²SCAN than its usual form) and diamond Si.", "r²SCAN puts the magnetic metals Cr, Fe and Co too low in energy beside many of their compounds, so one that has been made can seem unstable, most of all where that element is among its competing phases. In our tests, the formation energies of CoSb, Co₂P, Zr₂Co, HfCo₂, FeGe, FeSi and Cr₃Si lay about 0.1 to 0.2 eV per atom above measured ones, but those of Pt's alloys with Cr or Fe (CrPt₃, FePt, FePt₃ and Fe₃Pt) lay about as far below."], "values": {"mixing_energy_meV_per_atom": 0.8, "interaction_parameter_eV_per_shared_site": 0.008, "formation_energy_eV_per_atom": -0.326, "net_spin_moment_μB_per_atom": null, "mean_sizes_of_spin_moments_in_atomic_spheres_μB": {"Fe": 1.07, "Co": 0.41}, "density_g_per_cm3": 6.49, "volume_Å3_per_atom": 10.83, "volume_above_vegards_law_percent": -0.2, "mean_nearest_neighbour_distances_Å": {"Fe–Fe": 2.71, "Fe–Co": 2.72, "Fe–Si": 2.38, "Co–Co": 2.7, "Co–Si": 2.37}}, "structure": {"cell": {"a": 4.426}, "sites": [[{"Fe": 0.75, "Co": 0.25}, "4a", 0.1109, 0.1109, 0.1109], ["Si", "4a", 0.4066, 0.4066, 0.4066]], "relaxed_in": "r²SCAN", "starting_structure": "one between the relaxed FeSi and CoSi, both begun in the structure of FeSi, which is a calculated one from the Materials Project"}, "ground_state": {"method": "r²SCAN", "program": "dft", "energy_above_hull_meV_per_atom": 12}, "notes_on_the_results": {"notes": ["Among measured and predicted phases the hull is of Fe3CoSi4 (R3), and lies 11 meV per atom below the end members in this structure, from which the mixing energy is taken.", "The mixing energy takes the end members on the cell's own k-points, and would be 0.8 meV per atom with them on their usual meshes. In our tests on small cells of metals, the k-points left errors of up to 4 meV per atom in the mixing energy.", "Of its spins, 1 of the 24 on Fe ended reversed.", "The cell's net moment of 0.04 μB per atom doesn't count as a value, since it depends on how this one arrangement shares the atoms between the two directions of spin.", "The structure is the supercell's average, in FeSi's symmetry, and the atoms lie up to 0.06 Å from its sites. A learned potential took the relaxation's first steps, and DFT finished it.", "The crystal lies 12 meV per atom above another structure of this formula, one from OQMD in space group R3. That structure has a formation energy of −0.338 eV per atom and 10.8 Å³ per atom, and is listed with 8 atoms in its primitive cell. On its own mesh of k-points, that structure's gap is zero in r²SCAN."]}, "run_times": {"this_property": ["r²SCAN single point, 11 runs: from 7 s (8 atoms, 5×5×5 k-mesh, spin-polarised) to 62 s (16 atoms, 216 k-points, spin-polarised, light settings) on 4 vCPUs, summing to 3.3 min.", "r²SCAN single point, 12 runs (spin-polarised): from 11 s (8 atoms, 500 k-points, light settings) to 45 s (16 atoms, 216 k-points, light settings) on 16 vCPUs (AMD EPYC), summing to 4.4 min.", "r²SCAN relaxation, 4 runs (8 atoms): from 12 s (432 k-points, spin-polarised, 5 steps) to 61 s (250 k-points, spin-polarised, 7 steps) on 4 vCPUs, summing to 2.3 min.", "r²SCAN relaxation, 6 runs (spin-polarised): from 19 s (8 atoms, 250 k-points, 7 steps) to 40 s (8 atoms, 1,024 k-points, 2 steps) on 16 vCPUs, summing to 2.9 min.", "r²SCAN single point (16 atoms, 432 k-points, spin-polarised, light settings): 3.2 min on 16 vCPUs (AMD EPYC).", "r²SCAN single point with band energies (16 atoms, 512 k-points, bands at 372 k-points, spin-polarised): 83 s on 16 vCPUs (AMD EPYC).", "The learned potential PET-OMat, first guess at the structure, which DFT may not use (8 atoms): 8 s on 4 vCPUs (Intel Xeon).", "r²SCAN single point, 7 runs (8 atoms): from 6 s (686 k-points, light settings) to 11 s (9×9×9 k-mesh, spin-polarised, light settings) on 4 vCPUs (AMD EPYC), summing to 57 s.", "r²SCAN single point, 8 runs: from 11 s (16 atoms, 7×7×7 k-mesh, spin-polarised, light settings) to 8.7 min (64 atoms, 150 k-points, spin-polarised) on 16 vCPUs (AMD EPYC), summing to 12 min.", "r²SCAN relaxation (8 atoms, 432 k-points, 5 steps): 14 s on 4 vCPUs (AMD EPYC).", "r²SCAN relaxation (64 atoms, 64 k-points, spin-polarised, 6 steps): 11 min on 16 vCPUs (AMD EPYC).", "r²SCAN single point with band energies, 2 runs (8 atoms, 9×9×9 k-mesh): 9 s (bands at 9 k-points) and 14 s (bands at 162 k-points) on 4 vCPUs (AMD EPYC).", "r²SCAN single point with band energies (8 atoms, 9×9×9 k-mesh, bands at 508 k-points): 10 s on 16 vCPUs (AMD EPYC).", "The learned potential PET-OMat, relaxations of the shaken end members, with the choice of their supercell (64 atoms): 14 s on 4 vCPUs (Intel Xeon).", "icet and the learned potential PET-OMat, search for a special quasirandom structure, and its relaxation to start DFT from (64 atoms): 25 s on 4 vCPUs (AMD EPYC).", "r²SCAN relaxation, unconverged, 4 runs (64 atoms, 64 k-points, spin-polarised, 6 steps): 11 to 15 min each on 16 vCPUs (AMD EPYC), summing to 53 min.", "Together these used 24 vCPU-hours.", "Its runs, timed or not, include those on its pure end members."]}}